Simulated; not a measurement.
{"formula": "Ba2Pd12As7", "space_group": "P-3", "property": "orbital make-up of the electronic states", "method": {"name": "r²SCAN, with Löwdin's projections of the states", "program": "our DFT code", "known_error": "In our tests on 61 crystals, our DFT code and VASP agreed within 0.05 eV on a centre and 1 point on a share nine times in ten, but another choice of orbitals often changes a share by 10 to 60% of itself, and typically moves a centre by 0.1 eV, or by 0.3 for an early metal's d and 0.7 for a metal's p."}, "notes": ["Our DFT code projects the states on free atoms' orbitals, made orthogonal by Löwdin's method, and our own script averages over energy, so counts and shares are approximate.", "A shell's centre is the mean energy of the middle 80% of its filled states, over all its element's atoms, and its marks are the means around their 10% and 90% points. Its count includes its share of the bonds, so a formally empty shell has one too.", "Energies are from the Fermi level, and states are counted down to −12 eV, or −17 for Ba 5p, As 4s and As 4p. A shell may have gaps between its marks, so its centre is a mean and needn't be a level. Weight in a distant band can pull a mark far out, and the centre too.", "Densities of states are of both spins, and are converged to about 5%, except beside narrow peaks and in dips. Those at the Fermi level are averaged over about 0.1 eV, so beside a steep edge they take in its tail.", "The rest of the states lies in shells that aren't named, such as most elements' outer s, or in no orbital, as between the atoms. Most metals' empty p shells aren't projected on, so their neighbours' counts and shares take in part of that weight.", "The empty d shell of Ba is projected on for the shares, and not for the counts.", "The d shell of Ba is wide enough to take in part of the neighbours' states, so its weight at the Fermi level can be too high.", "These states are calculated without spin–orbit coupling, which would split Ba 5p."], "values": {"filled_shells": {"Ba 5p": {"electrons_per_atom": 6.0, "centre_eV": -13.21, "lower_mark_eV": -13.7, "upper_mark_eV": -11.0}, "Pd 4d": {"electrons_per_atom": 9.3, "centre_eV": -3.18, "lower_mark_eV": -5.2, "upper_mark_eV": -1.5}, "As 4s": {"electrons_per_atom": 1.7, "centre_eV": -11.56, "lower_mark_eV": -13.0, "upper_mark_eV": -5.1}, "As 4p": {"electrons_per_atom": 3.7, "centre_eV": -4.03, "lower_mark_eV": -6.0, "upper_mark_eV": -0.6}}, "states_at_the_fermi_level_per_eV_per_atom": 0.58, "mean_states_per_eV_per_atom_in_ranges_from_the_fermi_level": {"−1.5 to 0 eV": 0.58, "−0.3 to 0 eV": 0.57, "0 to 0.3 eV": 0.41, "0 to 1.5 eV": 0.41}, "shares_at_the_fermi_level_percent": {"Pd 4d": 45, "As 4p": 37, "Ba 5d": 8, "As 4s": 2, "the rest": 7}, "states_at_the_fermi_level_per_eV_per_atom_of_its_element": {"Ba 5d": 0.5, "Pd 4d": 0.46, "As 4s": 0.043, "As 4p": 0.65}}, "structure": {"cell": {"a": 10.155, "c": 4.237}, "sites": [["Ba", "2d", "1/3", "2/3", 0.254], ["Pd", "6g", 0.0533, 0.4315, 0.7502], ["Pd", "6g", 0.1115, 0.2469, 0.2782], ["As", "1a", 0, 0, 0], ["As", "6g", 0.1037, 0.704, 0.7546]], "relaxed_in": "r²SCAN", "starting_structure": "a calculated one from the Alexandria database"}, "ground_state": {"method": "r²SCAN", "program": "our DFT code", "energy_above_hull_meV_per_atom": 35, "magnetic_order": "none"}, "notes_on_the_results": {"notes": ["Within 1.5 eV of the Fermi level the density of states, per eV and atom and averaged over about 0.1 eV, is highest (0.73) at −0.75 eV. Within 1.5 eV of the Fermi level it is lowest (0.31) at +0.30 eV."]}, "run_times": {"this_property": ["Our DFT code, r²SCAN single point with density of states, 2 runs (21 atoms, 144 k-points, 1,024-point k-mesh for the density of states): 3.0 to 3.2 min each on 16 vCPUs (Intel Xeon).", "Of these, the runs added for the analysis of the shells (methods run: r²SCAN) used 47 vCPU-minutes.", "Of these, the runs added for the analysis of the Fermi level (methods run: r²SCAN) used 52 vCPU-minutes.", "A calculation may also rest on runs that weren't added for it."]}}